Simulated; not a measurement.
{"formula": "ScZrCo", "space_group": "Cm", "property": "electric field gradients and quadrupole couplings", "method": {"name": "r²SCAN", "program": "dft", "known_error": "In our tests on 74 crystals, none a known magnet or with a U, 83 quadrupole couplings lay typically 10% from the measured ones, but small ones can be far off, and in four salts with nearly degenerate d orbitals Fe's Mössbauer splittings were mostly 1.6 to 3 times too large."}, "notes": ["The gradients are for atoms at rest. Vzz is the tensor's principal value of largest size. A coupling is the size of eQVzz/h, for the isotope's tabulated quadrupole moment Q (Stone, IAEA, INDC(NDS)-0833, 2021). A site's number counts its element's sites in the structure's order.", "The gradients are those of the magnetic state, whose order, uneven filling of the orbitals or slight distortion can give a site a gradient or an asymmetry that the structure's symmetry forbids. Where it makes a site's atoms differ, the largest is given. An NQR line leaves out the hyperfine field of that order, which would split it.", "The remaining notes are on the crystal's structure and ground state.", "r²SCAN puts the magnetic metals Cr, Fe and Co too low in energy beside many of their compounds, so one that has been made can seem unstable, most of all where that element is among its competing phases.", "r²SCAN can give a metal moments that are too large, or that the real one lacks, and can choose the wrong order."], "values": {"sites": {"Sc1": {"Vzz_1e21_V_per_m2": 0.85, "asymmetry": 0.7, "Vzz_axis": "along c", "isotope": "45Sc", "quadrupole_coupling_size_MHz": 4.53, "highest_NQR_line_MHz": 0.921}, "Sc2": {"Vzz_1e21_V_per_m2": -1.92, "asymmetry": 0.23, "Vzz_axis": "at 62° to its shortest bond (to Co)", "isotope": "45Sc", "quadrupole_coupling_size_MHz": 10.2, "highest_NQR_line_MHz": 2.17}, "Zr1": {"Vzz_1e21_V_per_m2": 3.4, "asymmetry": 0.31, "isotope": "91Zr", "quadrupole_coupling_size_MHz": 14.5, "highest_NQR_line_MHz": 4.26}, "Zr2": {"Vzz_1e21_V_per_m2": 3.16, "asymmetry": 0.09, "isotope": "91Zr", "quadrupole_coupling_size_MHz": 13.5, "highest_NQR_line_MHz": 4.03}, "Co1": {"Vzz_1e21_V_per_m2": 4.51, "asymmetry": 0.76, "isotope": "59Co", "quadrupole_coupling_size_MHz": 45.8, "highest_NQR_line_MHz": 9.23}, "Co2": {"Vzz_1e21_V_per_m2": -4.63, "asymmetry": 0.13, "isotope": "59Co", "quadrupole_coupling_size_MHz": 47.0, "highest_NQR_line_MHz": 10.1}}}, "structure": {"cell": {"a": 11.318, "b": 3.283, "c": 7.362, "beta": 123.71}, "sites": [["Sc", "2a", 0, 0, 0], ["Sc", "2a", 0.4344, 0, 0.321], ["Zr", "2a", 0.1839, 0, 0.7759], ["Zr", "2a", 0.7561, 0, 0.4585], ["Co", "2a", 0.4642, 0, 0.6974], ["Co", "2a", 0.7202, 0, 0.0795]], "relaxed_in": "r²SCAN", "starting_structure": "a calculated one from the Alexandria database"}, "ground_state": {"method": "r²SCAN", "program": "dft", "energy_above_hull_meV_per_atom": 78, "magnetic_order": "antiferromagnetic"}, "notes_on_the_results": {"notes": ["At Zr1, Zr2, Co1 and Co2, a coarser mesh of k-points may change the gradient by up to a quarter, or by 0.04 × 10²¹ V/m² where it is small.", "The remaining notes are on the crystal's structure and ground state.", "Another structure of this formula, one from our own calculations in space group Pnma, lies 22 meV per atom below the crystal."]}, "run_times": {"this_property": ["r²SCAN single point with electric field gradients, 2 runs (12 atoms, spin-polarised): 69 s (400 k-points) and 3.1 min (960 k-points) on 16 vCPUs (AMD EPYC)."]}}